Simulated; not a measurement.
{"formula": "MnCr2AsO8", "space_group": "Cmmm", "property": "orbital make-up of the electronic states", "method": {"name": "r²SCAN+U (U = 1.7 eV on Mn and 1 eV on Cr), with Löwdin's projections of the states", "program": "our DFT code", "known_error": "In our tests on eleven compounds of Cr to Ni, VASP's U, which acts on other orbitals than our DFT code's, gave the d states 1 to 9 points more of the valence edge, in one made the lowest empty state another band's, and moved the d states' centre up by up to 0.4 eV and the anion's p down by up to 0.6 in the five where those were compared, while another choice of orbitals often changes a share by 10 to 60% of itself."}, "notes": ["Our DFT code projects the states on free atoms' orbitals, made orthogonal by Löwdin's method, and our own script averages over energy, so counts and shares are approximate.", "A shell's centre is the mean energy of the middle 80% of its filled states, over all its element's atoms, and its marks are the means around their 10% and 90% points. Its count includes its share of the bonds, so a formally empty shell has one too.", "What a shell has below the lowest energy that is counted, as in the 2s bands of N, O and F, is left out, so its count can be short.", "Energies are from the Fermi level, and states are counted down to −12 eV, or −17 for As 4s. A shell may have gaps between its marks, so its centre is a mean and needn't be a level. Weight in a distant band can pull a mark far out, and the centre too.", "The U lowers the filled states of the shell that it acts on and raises the empty ones, so these figures depend on its size.", "Densities of states are of both spins, and are converged to about 5%, except beside narrow peaks and in dips. Those at the Fermi level are averaged over about 0.1 eV, so beside a steep edge they take in its tail.", "The rest of the states lies in shells that aren't named, such as most elements' outer s, or in no orbital, as between the atoms. Most metals' empty p shells aren't projected on, so their neighbours' counts and shares take in part of that weight.", "The remaining notes are on the crystal's structure and ground state.", "r²SCAN+U can choose the wrong magnetic order, or give one to a crystal that really has none."], "caution": "The crystal's structure or ground state is in some doubt; see the notes after the results.", "structure": {"cell": {"a": 6.2, "b": 6.302, "c": 5.788}, "sites": [["Mn", "2a", 0, 0, 0], ["Cr", "4l", 0, 0.5, 0.2483], ["As", "2d", 0, 0, 0.5], ["O", "4g", 0.3015, 0, 0], ["O", "4h", 0.2945, 0, 0.5], ["O", "8n", 0, 0.1889, 0.2572]], "relaxed_in": "r²SCAN+U (U = 1.7 eV on Mn and 1 eV on Cr)", "starting_structure": "a calculated one from the Alexandria database"}, "values": {"filled_shells": {"Mn 3d": {"electrons_per_atom": 4.8, "centre_eV": -4.85, "lower_mark_eV": -6.9, "upper_mark_eV": -2.1}, "Cr 3d": {"electrons_per_atom": 4.0, "centre_eV": -2.97, "lower_mark_eV": -6.2, "upper_mark_eV": -0.6}, "As 4s": {"electrons_per_atom": 0.6, "centre_eV": -10.72, "lower_mark_eV": -11.0, "upper_mark_eV": -7.8}, "As 4p": {"electrons_per_atom": 1.1, "centre_eV": -6.85, "lower_mark_eV": -7.8, "upper_mark_eV": -4.1}, "O 2p": {"electrons_per_atom": 4.9, "centre_eV": -3.99, "lower_mark_eV": -7.1, "upper_mark_eV": -1.5}}, "states_at_the_fermi_level_per_eV_per_atom": 0.18, "mean_states_per_eV_per_atom_in_ranges_from_the_fermi_level": {"−1.5 to 0 eV": 0.37, "−0.3 to 0 eV": 0.24, "0 to 0.3 eV": 0.19, "0 to 1.5 eV": 0.094}, "shares_at_the_fermi_level_percent": {"O 2p": 49, "Cr 3d": 45, "Mn 3d": 2, "the rest": 3}, "states_at_the_fermi_level_per_eV_per_atom_of_its_element": {"Mn 3d": 0.049, "Cr 3d": 0.49, "As 4s": 0.001, "As 4p": 0.005, "O 2p": 0.14}}, "ground_state": {"method": "r²SCAN+U", "program": "our DFT code", "energy_above_hull_meV_per_atom": 13, "magnetic_order": "ferrimagnetic"}, "notes_on_the_results": {"notes": ["Within 1.5 eV of the Fermi level the density of states, per eV and atom and averaged over about 0.1 eV, is highest (0.63) at −1.15 eV. Unaveraged, it is under 0.002, as in a gap or a very light band, from about +0.73 to +1.03 eV.", "The remaining notes are on the crystal's structure and ground state.", "The electrons with a U may settle in several states, and this is the lowest that a search found in this cell.", "The crystal comes out as a metal with its U, which suits insulators: a U favours moments, and an order of charges or orbitals that would open a gap can be missed."]}, "run_times": {"this_property": ["Our DFT code, r²SCAN+U single point with density of states (12 atoms, 384 k-points, 2,700-point k-mesh for the density of states, spin-polarised): 54 s on 16 vCPUs (AMD EPYC)."]}}